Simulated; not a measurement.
{"formula": "Hf2Pd2InBi", "space_group": "I-42d", "property": "band gap", "method": {"name": "HSE06, without phonons or spin–orbit coupling, but for the values that name the coupling", "program": "dft", "known_error": "In our tests on nine compounds of Pd, Pt or Ir without moments, none an oxide, fluoride or chloride, HSE06 missed the measured gap by 0.3 eV on average, either way."}, "notes": ["The change that spin–orbit coupling makes to the gap is from HSE06 made self-consistent with it."], "structure": {"cell": {"a": 6.383, "c": 12.807}, "sites": [["Hf", "8c", 0, 0, 0.2441], ["Pd", "8d", 0.2478, 0.25, 0.125], ["In", "4a", 0, 0, 0], ["Bi", "4b", 0, 0, 0.5]], "relaxed_in": "r²SCAN", "starting_structure": "a calculated one from the Open Quantum Materials Database"}, "values": {"band_gap_eV": 0.46, "gap_type": "direct", "valence_top_at": "Γ", "conduction_bottom_at": "Γ", "least_direct_gap_eV": 0.46, "band_gap_with_spin_orbit_eV": 0.45, "least_direct_gap_with_spin_orbit_eV": 0.45}, "ground_state": {"method": "r²SCAN", "program": "dft", "energy_above_hull_meV_per_atom": 0, "band_gap_eV": 0.38, "band_gap_with_spin_orbit_eV": 0.38, "magnetic_order": "none"}, "notes_on_the_results": {"notes": ["The coupling changes the ground state's gap by at most a third, and on average narrows its direct gaps by under a third of the least one, so the bands are taken not to be inverted by it."]}, "run_times": {"this_property": ["HSE06 single point with band energies, 2 runs (12 atoms): 22 s (32 k-points, bands at 1 k-point) and 46 s (75 k-points, bands at 2 k-points) on 16 vCPUs (AMD EPYC).", "HSE06+SOC single point with band energies, 2 runs (12 atoms, 75 k-points): 2.5 min (bands at 1 k-point) and 5.8 min (bands at 2 k-points) on 32 vCPUs (AMD EPYC).", "Together these used 4.7 vCPU-hours."]}}